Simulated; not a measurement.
{"title": "Selective deposition: binding and first reactions of Ge₂H₆ [digermane] on Si₀.₅Ge₀.₅(100)-(2×1), with one H on each dimer atom", "notation": "A star marks what is bound to the surface. GeH₃ is germyl.", "series": [{"series": "Selective deposition: Ge₂H₆ [digermane] on each surface", "what_changes": "the surface"}, {"series": "Selective deposition: each precursor on Si₀.₅Ge₀.₅(100)-(2×1), with one H on each dimer atom", "what_changes": "the precursor"}], "method": {"slab": "The slab was cut from the bulk crystal, with 7 atomic layers and an H-capped back. The lowest 2 layers and their H are held. For this record DFT relaxed all but the 32 held atoms of the slab's 80 (Ge₂₈Si₂₈H₂₄), in a periodic cell of 11.07 by 11.07 Å at 90° (1.22 nm²) that is 30 Å high.", "dft": "Plane-wave PAW DFT, with a cutoff of 510 eV (around which the plane waves fade out), a 2×2 mesh of k-points shifted from Γ by 0.5 and 0.5 of a step, Gaussian smearing of 0.01 eV and a dipole correction. Each gas is one molecule in a box, at the same cutoff. Structures were converged on r²SCAN+rVV10's own forces, to 0.03 eV/Å unless a doubt says otherwise, by our optimiser, in which a learned potential only chooses the next point. Each energy is then a single point with a search for lower electronic states, magnetic ones included. The values in HSE06-D3(BJ), optB88-vdW, rev-vdW-DF2 and ωB97M-V are such single points on r²SCAN+rVV10's structures, and not those methods' own minima or saddles. ωB97M-V was run only where r²SCAN+rVV10 gives the slab a gap of over 1.2 eV in all the states concerned.", "search_for_poses": "Poses of the whole molecule were proposed by the learned potential PET-MAD-S 1.6.0 and another learned potential, from 240 starts and by brief heating. DFT relaxed 6 of the lowest. The bound state is the lowest that stayed whole, of those and of the reactions' own starts, and a lower one may exist.", "search_for_reactions": "The sorts of reaction were chosen by rule, from the molecule's groups and the face's sites. Each was searched with the potential PET-MAD (PET-MAD-S 1.6, learned from r²SCAN without spin), with D3(BJ) added, from many docked starts at a few sites of each kind and from the lowest poses, by climbing from half-made bonds and by driving them. A second search with a learned potential proposed further paths. DFT followed the likeliest paths of the likeliest sorts, going by their tops and by how firmly their products are held. A product is its own path's, and a lower one may lie at another site. A saddle has a negative curvature in DFT, and was followed down on both sides. No barrier was searched for between the gas, the bound state and a path's own start. A lower path, or another reaction altogether, may exist.", "warnings": "The optimiser's points go through the program's interface for dynamics, which can warn of a trajectory's energy whenever the search jumps to an unrelated structure. A real change of electronic state at a given structure shows against its single point, and is then listed as a doubt.", "states": "All of these are r²SCAN+rVV10's, unless a key names another method. An atom's number is its place in the cell, and a bonded neighbour is any atom within about 1.3 times the sum of the covalent radii, which at a saddle can be a mere contact. Energies count from the surface before the step, with any arriving gas far away. An imaginary wavenumber is from DFT's curvature along a direction that the optimiser's model gave, so its size is a lower limit. Bader's charges are left out where their basins were doubtful, and on a slab with covalent bonds between like atoms, where their signs can mislead. Löwdin's are on another scale, and are too positive by the electrons that their orbitals miss, as their mean shows. A slab's gap and edges are those of the whole thin slab at its k-points, surface states and underside included, so they aren't the material's own. Those points omit Γ, so they can overstate even the slab's gap, and serve only to compare states. Where a molecule has no bound empty level, its LUMO is a state of its box. The dipole is the whole cell's, and is positive where its positive end is on top. Lists of vibrations hold the other atoms still, and so can give a smaller imaginary one. Positions are those of the molecule and the atoms that hold it, with the vacuum along +z."}, "known_errors": ["This method's transition states missed our check against measurements: r²SCAN+rVV10 put 18 of 19, mostly of small molecules on silicon and metals, lower against the gas than experiments do, and was off by 0.38 eV on average (76% of their mean size, or 3.7 decades in a rate at 250 °C), and rev-vdW-DF2 by 0.30 eV (59%). A second check judged r²SCAN+rVV10's mean errors by pass marks that we fixed beforehand. Its measurements are mostly of small molecules, and its desorptions mostly of weakly bound ones, near 200 K. The 55 free-energy barriers to desorption from metals were 22% off, mostly too high, which passes, but is no better than guessing one value for all (rev-vdW-DF2 was 30% off, mostly too low, and misses). Without Au and Ag r²SCAN+rVV10's error is 32%, which would miss. The 31 on bare oxides and graphite were 18% off, which passes (rev-vdW-DF2 was 29% off, and misses). The 20 prefactors of desorption were 1.5 decades off, mostly too high, which only just passes, but is no better than guessing one value for all. The 16 free-energy barriers to a first reaction on metals were 26% off, mostly too low, which misses (rev-vdW-DF2 was 26% off, mostly too low, and misses). The 14 free-energy barriers to a layer's decomposition on metals were 51% off, mostly too high, which misses, and is no better than guessing one value for all (rev-vdW-DF2 was 50% off, and misses). The worst was four times too high, in a perfect layer that left its fragments no free site, and 3 more layers gave no value. The 10 chances that a precursor reacts at a collision were 4.2 decades off, too high in 8, which misses, and is no better than guessing one value for all (rev-vdW-DF2 was 4.0 decades off, too high in 8, and misses). About half of those references are our estimates from the dose that saturates a face, whereas the calculation is for its best site. The 12 chances that H₂ or CH₄ reacts at a collision with a metal were 1.6 decades off, too high in 12, which passes (rev-vdW-DF2 was 1.0 decades off, too high in 10, and passes). The 43 full layers' densities were 27% off, which misses. On metals the outcome was right for 42 of 43 molecules that react on heating, and 18 of 27 that leave whole, which misses. Another 5 of its slowest cases hadn't ended. No rate was checked for a precursor of Mo, Ru or Hf, on a native oxide, or for any precursor on a layer.", "In r²SCAN+rVV10, 39 bound states moved by 0.02 eV on average (1% of the binding), and by 0.2 eV at most. The tops of 34 fastest reactions moved by 0.11 eV (11% of the barrier): four were lower by 0.1 to 0.5 eV, and three were higher, the worst by 0.8 and 1.2 eV. Once a slower reaction's top fell by 0.5 eV, which made it the fastest. Both searches share their potentials and their rules for sites, so they can miss the same path.", "Outside the rates, energies are electronic ones, extrapolated to no smearing, with no zero-point, thermal or entropy terms and no spin–orbit coupling. They hold for this slab and coverage, and the slab's size wasn't varied for this case.", "The face is one ideal slab, without steps, defects or impurities other than any that its description names, and it carries one such molecule in each cell.", "These are calculated steps on ideal slabs, and no forecast of whether or where a film grows, even where the methods agree. A rule that we built on such steps called 22 of 50 published cases of selective deposition rightly (44%), where always saying “no selectivity” gets 25.", "Our H-terminated SiGe(100) is taken to keep all its H, but a dimer's loss of H₂ costs only 1.7 eV on average in r²SCAN+rVV10. So a hot face has some bare dimers, whose reactions are left out, and can outweigh those that are given."], "doubts": ["The alloy is one random arrangement, with each layer half Ge and every dimer Si–Ge, whereas Ge gathers at a real face."], "binding": {"value": {"quantity": "adsorption energy, which is negative where it binds. With its sign turned it's the barrier to desorption, if none lies in the way of adsorption", "eV": {"r²SCAN+rVV10": -0.37, "HSE06-D3(BJ)": -0.56, "optB88-vdW": -0.46, "rev-vdW-DF2": -0.34, "ωB97M-V": -0.51}, "agreement": "The slab's 5 methods with dispersion agree on the sign, and span 0.22 eV, or 59% of r²SCAN+rVV10's value."}, "relaxed_poses_above_the_lowest_in_r²SCAN+rVV10_eV": "0.00, 0.00, 0.00, 0.00, 0.01, 0.01. These are the relaxations' own energies, before any search for a lower magnetic state.", "held_by": "no bond or hydrogen bond, going by distances", "shortest_distances_Å": {"its Ge to the face's H": 2.86}, "states": {"the surface alone": {"bonded_neighbours_Å": {"H77": "Si53 1.49", "H80": "Ge56 1.54"}, "loewdin_charges_e": {"H77": -0.05, "H80": -0.01, "mean of all atoms": 0.03}, "gap_eV": {"r²SCAN+rVV10": 1.68, "HSE06-D3(BJ)": 2.07}, "band_edges_from_the_vacuum_eV": {"r²SCAN+rVV10": {"highest_filled": -5.06, "lowest_empty": -3.38}, "HSE06-D3(BJ)": {"highest_filled": -5.27, "lowest_empty": -3.2}}, "dipole_e_Å": 0.01}, "the free molecule": {"bonded_neighbours_Å": {"Ge81": "H82 1.52, H83 1.52, H84 1.52, Ge85 2.40", "Ge85": "H87 1.52, H88 1.52, H86 1.52, Ge81 2.40"}, "loewdin_charges_e": {"Ge81": 0.28, "Ge85": 0.28, "mean of all atoms": 0.04}, "homo_lumo_gap_eV": {"r²SCAN+rVV10": 6.99, "HSE06-D3(BJ)": 7.17}}, "the bound molecule": {"bonded_neighbours_Å": {"H77": "Si53 1.49", "H80": "Ge56 1.54", "Ge81": "H83 1.53, H84 1.53, H82 1.53, Ge85 2.41", "Ge85": "H88 1.53, H87 1.53, H86 1.53, Ge81 2.41"}, "loewdin_charges_e": {"H77": -0.07, "H80": -0.04, "Ge81": 0.25, "Ge85": 0.25, "mean of all atoms": 0.03}, "gap_eV": {"r²SCAN+rVV10": 1.67, "HSE06-D3(BJ)": 2.07}, "dipole_e_Å": 0.01}}, "vibrations": {"method": "r²SCAN+rVV10, harmonic, with imaginary wavenumbers written as negative", "moving_atoms": "H6Ge2", "zero_point_energy_less_the_reactants_eV": 0.02, "wavenumbers_per_cm": [2141, 2134, 2133, 2125, 2112, 2104, 895, 892, 881, 877, 839, 741, 549, 545, 417, 406, 264, 206, 179, 51, 49, 39, 34, 23]}, "positions_Å": "Si53 -0.57 6.08 15.12; Ge56 3.29 2.15 15.13; H77 -0.27 5.73 16.54; H80 2.91 2.46 16.59; Ge81 2.22 4.99 17.87; H82 2.59 5.36 16.43; H83 3.48 4.49 18.57; H84 1.74 6.26 18.57; Ge85 0.50 3.30 17.89; H86 0.12 2.92 16.46; H87 -0.75 3.82 18.59; H88 0.98 2.04 18.60"}, "reactions": [{"sort": "exchange of its H with the face's Ge–H", "equation": "Ge–H* + Ge₂H₆ → Ge–GeH₂(GeH₃)* + H₂", "reacting_bonds": {"where_the_path's_search_began": "at a GeH bonded to one Ge and two Si, with that group's own hydrogen", "bonds_to_form": ["H80–H84", "Ge81–Ge56"], "bonds_to_break": ["Ge56–H80", "Ge81–H84"]}, "outcome": "One saddle was found on the path.", "doubts": ["Some of these results are doubtful; see the notes after them."], "values": [{"quantity": "barrier, from the bound molecule to the highest saddle", "eV": {"r²SCAN+rVV10": 1.98, "HSE06-D3(BJ)": 1.94, "optB88-vdW": 1.76, "rev-vdW-DF2": 1.72, "ωB97M-V": 2.31}, "agreement": "The slab's 5 methods with dispersion span 0.59 eV, or 30% of r²SCAN+rVV10's value."}, {"quantity": "energy of the highest saddle, from the reactants apart", "eV": {"r²SCAN+rVV10": 1.61, "HSE06-D3(BJ)": 1.38, "optB88-vdW": 1.3, "rev-vdW-DF2": 1.38, "ωB97M-V": 1.8}, "agreement": "The slab's 5 methods with dispersion agree on the sign, and span 0.50 eV, or 31% of r²SCAN+rVV10's value."}, {"quantity": "reaction energy with all the products on the surface, from the reactants apart", "eV": {"r²SCAN+rVV10": -0.61, "HSE06-D3(BJ)": -0.8, "optB88-vdW": -0.77, "rev-vdW-DF2": -0.66, "ωB97M-V": -0.63}, "agreement": "The slab's 5 methods with dispersion agree on the sign, and span 0.19 eV, or 31% of r²SCAN+rVV10's value."}, {"quantity": "reaction energy with the by-product in the gas, from the reactants apart", "eV": {"r²SCAN+rVV10": -0.56, "HSE06-D3(BJ)": -0.72, "optB88-vdW": -0.71, "rev-vdW-DF2": -0.61, "ωB97M-V": -0.55}, "agreement": "The slab's 5 methods with dispersion agree on the sign, and span 0.17 eV, or 30% of r²SCAN+rVV10's value."}, {"quantity": "desorption energy of the by-product, which includes the surface's relaxation afterwards, with no barrier searched for", "eV": {"r²SCAN+rVV10": 0.05, "HSE06-D3(BJ)": 0.07, "optB88-vdW": 0.06, "rev-vdW-DF2": 0.04, "ωB97M-V": 0.08}, "agreement": "The slab's 5 methods with dispersion agree on the sign, and span 0.04 eV, about a value near zero."}], "notes": ["Where two minima follow each other on the path, the saddle between them wasn't located. They can differ in conformation or in bonding."], "states": [{"state": "the path's start", "is": "a minimum", "energy_eV": -0.36, "lengths_Å": {"H80–H84": 2.83, "Ge81–Ge56": 4.08, "Ge56–H80": 1.54, "Ge81–H84": 1.53}, "bonded_neighbours_Å": {"Ge56": "H80 1.54, Si48 2.40, Si51 2.44, Ge41 2.44", "H80": "Ge56 1.54", "Ge81": "H82 1.53, H84 1.53, H83 1.53, Ge85 2.41", "H84": "Ge81 1.53"}, "loewdin_charges_e": {"Ge56": 0.06, "H80": -0.04, "Ge81": 0.25, "H84": -0.03, "mean of all atoms": 0.03}, "gap_eV": {"r²SCAN+rVV10": 1.67, "HSE06-D3(BJ)": 2.07}, "dipole_e_Å": 0.01}, {"state": "the saddle", "is": "a saddle", "energy_eV": 1.61, "lengths_Å": {"H80–H84": 0.82, "Ge81–Ge56": 3.76, "Ge56–H80": 2.26, "Ge81–H84": 2.1}, "angles_deg": {"Ge56–H80–H84": 166, "Ge81–H84–H80": 101, "H80–Ge56–Ge81": 37, "H84–Ge81–Ge56": 54}, "imaginary_wavenumber_per_cm": 360, "bonded_neighbours_Å": {"Ge56": "Si48 2.46, Si51 2.48, Ge41 2.50", "H80": "H84 0.82", "Ge81": "H83 1.52, H82 1.53, H77 1.83, Ge85 2.40", "H84": "H80 0.82"}, "loewdin_charges_e": {"Ge56": -0.26, "H80": 0.07, "Ge81": 0.41, "H84": -0.01, "mean of all atoms": 0.03}, "gap_eV": {"r²SCAN+rVV10": 1.42, "HSE06-D3(BJ)": 1.79}, "dipole_e_Å": 0.4, "other_bonds_since_the_reactants": "H77–Ge81 formed"}, {"state": "intermediate 1", "is": "a minimum", "energy_eV": 1.42, "lengths_Å": {"H80–H84": 0.75, "Ge81–Ge56": 3.95, "Ge56–H80": 3.26, "Ge81–H84": 3.08}, "other_bonds_since_the_reactants": "H77–Ge81 formed"}, {"state": "the path's end", "is": "a minimum", "energy_eV": -0.61, "lengths_Å": {"H80–H84": 0.74, "Ge81–Ge56": 2.42, "Ge56–H80": 3.7, "Ge81–H84": 3.37}, "bonded_neighbours_Å": {"Ge56": "Si48 2.41, Si51 2.45, Ge81 2.42, Ge41 2.45", "H80": "H84 0.74", "Ge81": "H82 1.53, H83 1.53, Ge85 2.41, Ge56 2.42", "H84": "H80 0.74"}, "loewdin_charges_e": {"Ge56": -0.04, "H80": 0.03, "Ge81": 0.17, "H84": 0.04, "mean of all atoms": 0.03}, "gap_eV": {"r²SCAN+rVV10": 1.67, "HSE06-D3(BJ)": 2.07}, "dipole_e_Å": 0.04}, {"state": "the surface after the step", "is": "a minimum", "lengths_Å": {"Ge81–Ge56": 2.42}, "bonded_neighbours_Å": {"Ge56": "Si48 2.41, Si51 2.45, Ge81 2.42, Ge41 2.45", "Ge81": "H82 1.53, H83 1.53, Ge85 2.41, Ge56 2.42"}, "loewdin_charges_e": {"Ge56": -0.04, "Ge81": 0.17, "mean of all atoms": 0.03}, "gap_eV": {"r²SCAN+rVV10": 1.68, "HSE06-D3(BJ)": 2.07}, "band_edges_from_the_vacuum_eV": {"r²SCAN+rVV10": {"highest_filled": -5.03, "lowest_empty": -3.36}, "HSE06-D3(BJ)": {"highest_filled": -5.25, "lowest_empty": -3.18}}, "dipole_e_Å": 0.03}, {"state": "the leaving gas", "is": "a molecule of H₂", "lengths_Å": {"H80–H84": 0.74}, "bonded_neighbours_Å": {"H80": "H84 0.74", "H84": "H80 0.74"}, "loewdin_charges_e": {"H80": 0.04, "H84": 0.04, "mean of all atoms": 0.04}, "homo_lumo_gap_eV": {"r²SCAN+rVV10": 10.91, "HSE06-D3(BJ)": 11.49}}], "vibrations_at_its_top": {"method": "r²SCAN+rVV10, harmonic, with imaginary wavenumbers written as negative", "moving_atoms": "H8Ge2", "zero_point_energy_less_the_reactants_eV": -0.02, "wavenumbers_per_cm": [3079, 2186, 2172, 2166, 2135, 2105, 1607, 943, 927, 868, 848, 823, 812, 775, 723, 653, 560, 520, 503, 453, 375, 344, 265, 226, 114, 74, 59, 44, 36, -362]}, "positions_Å": {"the saddle": "Ge41 4.17 3.98 13.98; Si48 1.53 1.33 13.89; Si51 4.94 0.50 15.14; Ge56 3.19 2.23 15.46; H77 -0.18 5.72 16.47; H80 3.14 3.43 17.37; Ge81 1.29 4.94 17.24; H82 1.34 6.04 18.31; H83 2.19 5.19 16.05; H84 3.01 3.99 17.96; Ge85 0.14 2.86 17.62; H86 -1.01 3.20 18.56; H87 1.12 1.89 18.25; H88 -0.39 2.37 16.28", "the surface after the step": "Ge41 4.23 4.08 13.93; Si48 1.46 1.29 13.81; Si51 4.98 0.47 15.11; Ge56 3.24 2.20 15.15; Ge81 2.41 2.74 17.36; H82 3.12 3.98 17.90; H83 0.93 3.08 17.22; Ge85 2.71 0.89 18.88; H86 1.74 0.98 20.05; H87 4.13 0.88 19.41; H88 2.46 -0.42 18.14"}, "notes_on_the_results": {"doubts": ["Another proposed path, which might be lower, came to nothing in DFT. A fragment took another site first."]}}, {"sort": "scission of its Ge–H bond", "equation": "Ge₂H₆ → GeH₂(GeH₃)* + H*, opening one of the face's Si–Ge bonds", "reacting_bonds": {"where_the_path's_search_began": "with the molecule's Ge brought to a GeH bonded to three Si, and its H to a SiH bonded to three Ge, across the bond between those", "bonds_to_form": ["Ge81–Ge50", "H82–Si53"], "bonds_to_break": ["Ge81–H82", "Ge50–Si53"]}, "outcome": "One saddle was found on the path.", "values": [{"quantity": "barrier, from the bound molecule to the highest saddle", "eV": {"r²SCAN+rVV10": 2.02, "HSE06-D3(BJ)": 2.07, "optB88-vdW": 1.83, "rev-vdW-DF2": 1.82, "ωB97M-V": 2.19}, "agreement": "The slab's 5 methods with dispersion span 0.37 eV, or 18% of r²SCAN+rVV10's value."}, {"quantity": "energy of the highest saddle, from the reactants apart", "eV": {"r²SCAN+rVV10": 1.66, "HSE06-D3(BJ)": 1.51, "optB88-vdW": 1.36, "rev-vdW-DF2": 1.48, "ωB97M-V": 1.69}, "agreement": "The slab's 5 methods with dispersion agree on the sign, and span 0.33 eV, or 20% of r²SCAN+rVV10's value."}, {"quantity": "reaction energy with all the products on the surface, from the reactants apart", "eV": {"r²SCAN+rVV10": -0.52, "HSE06-D3(BJ)": -0.7, "optB88-vdW": -0.65, "rev-vdW-DF2": -0.5, "ωB97M-V": -0.63}, "agreement": "The slab's 5 methods with dispersion agree on the sign, and span 0.20 eV, or 38% of r²SCAN+rVV10's value."}], "states": [{"state": "the saddle", "is": "a saddle", "energy_eV": 1.66, "lengths_Å": {"Ge81–Ge50": 3.69, "H82–Si53": 1.71, "Ge81–H82": 1.62, "Ge50–Si53": 3.48}, "angles_deg": {"H82–Ge81–Ge50": 58, "Si53–Ge50–Ge81": 50, "Ge81–H82–Si53": 131, "Ge50–Si53–H82": 64}, "imaginary_wavenumber_per_cm": 92, "bonded_neighbours_Å": {"Ge50": "H74 1.57, Si47 2.40, Si42 2.42", "Si53": "H77 1.50, H82 1.71, Ge46 2.36, Ge45 2.37", "Ge81": "H84 1.52, H83 1.53, H82 1.62, Ge85 2.41", "H82": "Ge81 1.62, Si53 1.71"}, "loewdin_charges_e": {"Ge50": -0.31, "Si53": 0.39, "Ge81": 0.41, "H82": -0.05, "mean of all atoms": 0.03}, "gap_eV": {"r²SCAN+rVV10": 1.2, "HSE06-D3(BJ)": 1.61}, "dipole_e_Å": 0.48}, {"state": "the path's end", "is": "a minimum", "energy_eV": -0.52, "lengths_Å": {"Ge81–Ge50": 2.42, "H82–Si53": 1.49, "Ge81–H82": 2.77, "Ge50–Si53": 4.22}, "bonded_neighbours_Å": {"Ge50": "H74 1.55, Si47 2.40, Si42 2.40, Ge81 2.42", "Si53": "H82 1.49, H77 1.49, Ge46 2.37, Ge45 2.38", "Ge81": "H83 1.53, H84 1.53, Ge85 2.41, Ge50 2.42", "H82": "Si53 1.49"}, "loewdin_charges_e": {"Ge50": 0.01, "Si53": 0.32, "Ge81": 0.18, "H82": -0.08, "mean of all atoms": 0.03}, "gap_eV": {"r²SCAN+rVV10": 1.72, "HSE06-D3(BJ)": 2.12}, "dipole_e_Å": 0.04}]}, {"sort": "exchange of its H with the face's Si–H", "equation": "Si–H* + Ge₂H₆ → Si–GeH₂(GeH₃)* + H₂", "reacting_bonds": {"where_the_path's_search_began": "at a SiH bonded to three Ge, with that group's own hydrogen", "bonds_to_form": ["H77–H82", "Ge81–Si53"], "bonds_to_break": ["Si53–H77", "Ge81–H82"]}, "outcome": "One saddle was found on the path.", "values": [{"quantity": "barrier, from the bound molecule to the highest saddle", "eV": {"r²SCAN+rVV10": 2.21, "HSE06-D3(BJ)": 2.15, "optB88-vdW": 1.98, "rev-vdW-DF2": 1.94, "ωB97M-V": 2.57}, "agreement": "The slab's 5 methods with dispersion span 0.63 eV, or 29% of r²SCAN+rVV10's value."}, {"quantity": "energy of the highest saddle, from the reactants apart", "eV": {"r²SCAN+rVV10": 1.84, "HSE06-D3(BJ)": 1.59, "optB88-vdW": 1.52, "rev-vdW-DF2": 1.6, "ωB97M-V": 2.07}, "agreement": "The slab's 5 methods with dispersion agree on the sign, and span 0.55 eV, or 30% of r²SCAN+rVV10's value."}, {"quantity": "reaction energy with all the products on the surface, from the reactants apart", "eV": {"r²SCAN+rVV10": -0.52, "HSE06-D3(BJ)": -0.73, "optB88-vdW": -0.66, "rev-vdW-DF2": -0.55, "ωB97M-V": -0.54}, "agreement": "The slab's 5 methods with dispersion agree on the sign, and span 0.21 eV, or 40% of r²SCAN+rVV10's value."}, {"quantity": "reaction energy with the by-product in the gas, from the reactants apart", "eV": {"r²SCAN+rVV10": -0.47, "HSE06-D3(BJ)": -0.66, "optB88-vdW": -0.59, "rev-vdW-DF2": -0.5, "ωB97M-V": -0.47}, "agreement": "The slab's 5 methods with dispersion agree on the sign, and span 0.19 eV, or 40% of r²SCAN+rVV10's value."}, {"quantity": "desorption energy of the by-product, which includes the surface's relaxation afterwards, with no barrier searched for", "eV": {"r²SCAN+rVV10": 0.05, "HSE06-D3(BJ)": 0.07, "optB88-vdW": 0.07, "rev-vdW-DF2": 0.05, "ωB97M-V": 0.08}, "agreement": "The slab's 5 methods with dispersion agree on the sign, and span 0.03 eV, about a value near zero."}], "notes": ["Where two minima follow each other on the path, the saddle between them wasn't located. They can differ in conformation or in bonding."], "states": [{"state": "the saddle", "is": "a saddle", "energy_eV": 1.84, "lengths_Å": {"H77–H82": 0.81, "Ge81–Si53": 3.8, "Si53–H77": 2.24, "Ge81–H82": 2.15}, "angles_deg": {"Si53–H77–H82": 167, "Ge81–H82–H77": 102, "H77–Si53–Ge81": 38, "H82–Ge81–Si53": 53}, "imaginary_wavenumber_per_cm": 362, "bonded_neighbours_Å": {"Si53": "Ge46 2.42, Ge45 2.43, Ge50 2.47", "H77": "H82 0.81", "Ge81": "H84 1.52, H83 1.53, H80 1.77, Ge85 2.40", "H82": "H77 0.81"}, "loewdin_charges_e": {"Si53": -0.13, "H77": 0.06, "Ge81": 0.38, "H82": -0.02, "mean of all atoms": 0.03}, "gap_eV": {"r²SCAN+rVV10": 1.25, "HSE06-D3(BJ)": 1.62}, "dipole_e_Å": 0.31, "other_bonds_since_the_reactants": "H80–Ge81 formed"}, {"state": "the path's end", "is": "a minimum", "energy_eV": -0.52, "lengths_Å": {"H77–H82": 0.74, "Ge81–Si53": 2.38, "Si53–H77": 3.64, "Ge81–H82": 3.55}, "bonded_neighbours_Å": {"Si53": "Ge81 2.38, Ge46 2.39, Ge45 2.40, Ge50 2.45", "H77": "H82 0.74", "Ge81": "H83 1.53, H84 1.53, Si53 2.38, Ge85 2.41", "H82": "H77 0.74"}, "loewdin_charges_e": {"Si53": 0.12, "H77": 0.01, "Ge81": 0.14, "H82": 0.05, "mean of all atoms": 0.03}, "gap_eV": {"r²SCAN+rVV10": 1.67, "HSE06-D3(BJ)": 2.06}, "dipole_e_Å": 0.04}, {"state": "the surface after the step", "is": "a minimum", "lengths_Å": {"Ge81–Si53": 2.38}, "bonded_neighbours_Å": {"Si53": "Ge81 2.38, Ge46 2.39, Ge45 2.40, Ge50 2.45", "Ge81": "H83 1.53, H84 1.53, Si53 2.38, Ge85 2.41"}, "loewdin_charges_e": {"Si53": 0.12, "Ge81": 0.14, "mean of all atoms": 0.03}, "gap_eV": {"r²SCAN+rVV10": 1.67, "HSE06-D3(BJ)": 2.06}, "band_edges_from_the_vacuum_eV": {"r²SCAN+rVV10": {"highest_filled": -5.04, "lowest_empty": -3.37}, "HSE06-D3(BJ)": {"highest_filled": -5.25, "lowest_empty": -3.19}}, "dipole_e_Å": 0.03}]}, {"sort": "exchange of its GeH₃ with the face's Ge–H", "equation": "Ge–H* + Ge₂H₆ → Ge–GeH₃* + GeH₄", "reacting_bonds": {"where_the_path's_search_began": "at a GeH bonded to two Ge and one Si, with that group's own hydrogen", "bonds_to_form": ["H76–Ge85", "Ge81–Ge52"], "bonds_to_break": ["Ge52–H76", "Ge81–Ge85"]}, "outcome": "One saddle was found on the path.", "values": [{"quantity": "barrier, from the bound molecule to the highest saddle", "eV": {"r²SCAN+rVV10": 2.28, "HSE06-D3(BJ)": 2.35, "optB88-vdW": 2.04, "rev-vdW-DF2": 2.01, "ωB97M-V": 2.75}, "agreement": "The slab's 5 methods with dispersion span 0.74 eV, or 32% of r²SCAN+rVV10's value."}, {"quantity": "energy of the highest saddle, from the reactants apart", "eV": {"r²SCAN+rVV10": 1.92, "HSE06-D3(BJ)": 1.79, "optB88-vdW": 1.57, "rev-vdW-DF2": 1.67, "ωB97M-V": 2.25}, "agreement": "The slab's 5 methods with dispersion agree on the sign, and span 0.68 eV, or 35% of r²SCAN+rVV10's value."}, {"quantity": "reaction energy with all the products on the surface, from the reactants apart", "eV": {"r²SCAN+rVV10": -0.46, "HSE06-D3(BJ)": -0.64, "optB88-vdW": -0.57, "rev-vdW-DF2": -0.46, "ωB97M-V": -0.54}, "agreement": "The slab's 5 methods with dispersion agree on the sign, and span 0.18 eV, or 39% of r²SCAN+rVV10's value."}, {"quantity": "reaction energy with the by-product in the gas, from the reactants apart", "eV": {"r²SCAN+rVV10": -0.27, "HSE06-D3(BJ)": -0.38, "optB88-vdW": -0.34, "rev-vdW-DF2": -0.3, "ωB97M-V": -0.29}, "agreement": "The slab's 5 methods with dispersion agree on the sign, and span 0.11 eV, or 41% of r²SCAN+rVV10's value."}, {"quantity": "desorption energy of the by-product, which includes the surface's relaxation afterwards, with no barrier searched for", "eV": {"r²SCAN+rVV10": 0.18, "HSE06-D3(BJ)": 0.26, "optB88-vdW": 0.24, "rev-vdW-DF2": 0.16, "ωB97M-V": 0.25}, "agreement": "The slab's 5 methods with dispersion agree on the sign, and span 0.10 eV, or 56% of r²SCAN+rVV10's value."}], "states": [{"state": "the saddle", "is": "a saddle", "energy_eV": 1.92, "lengths_Å": {"H76–Ge85": 1.67, "Ge81–Ge52": 3.13, "Ge52–H76": 1.91, "Ge81–Ge85": 2.92}, "angles_deg": {"Ge52–H76–Ge85": 177, "Ge81–Ge85–H76": 55, "H76–Ge52–Ge81": 50, "Ge85–Ge81–Ge52": 72}, "imaginary_wavenumber_per_cm": 313, "bonded_neighbours_Å": {"Ge52": "H76 1.91, Ge44 2.45, Ge45 2.46, Si49 2.47", "H76": "Ge85 1.67, Ge52 1.91", "Ge81": "H83 1.55, H84 1.56, H82 1.56, Ge85 2.92", "Ge85": "H87 1.52, H86 1.52, H88 1.54, H76 1.67, Ge81 2.92"}, "loewdin_charges_e": {"Ge52": 0.12, "H76": -0.07, "Ge81": 0.16, "Ge85": 0.36, "mean of all atoms": 0.03}, "gap_eV": {"r²SCAN+rVV10": 1.39, "HSE06-D3(BJ)": 1.8}, "dipole_e_Å": -0.01}, {"state": "the path's end", "is": "a minimum", "energy_eV": -0.46, "lengths_Å": {"H76–Ge85": 1.52, "Ge81–Ge52": 2.42, "Ge52–H76": 3.24, "Ge81–Ge85": 4.09}, "bonded_neighbours_Å": {"Ge52": "Ge81 2.42, Ge44 2.45, Ge45 2.45, Si49 2.46", "H76": "Ge85 1.52", "Ge81": "H83 1.53, H84 1.53, H82 1.53, Ge52 2.42", "Ge85": "H88 1.52, H87 1.52, H86 1.52, H76 1.52"}, "loewdin_charges_e": {"Ge52": -0.02, "H76": -0.08, "Ge81": 0.27, "Ge85": 0.37, "mean of all atoms": 0.03}, "gap_eV": {"r²SCAN+rVV10": 1.68, "HSE06-D3(BJ)": 2.07}, "dipole_e_Å": 0.04}, {"state": "the surface after the step", "is": "a minimum", "lengths_Å": {"Ge81–Ge52": 2.42}, "bonded_neighbours_Å": {"Ge52": "Ge81 2.42, Ge44 2.45, Ge45 2.45, Si49 2.45", "Ge81": "H83 1.53, H82 1.53, H84 1.53, Ge52 2.42"}, "loewdin_charges_e": {"Ge52": -0.01, "Ge81": 0.28, "mean of all atoms": 0.03}, "gap_eV": {"r²SCAN+rVV10": 1.68, "HSE06-D3(BJ)": 2.08}, "band_edges_from_the_vacuum_eV": {"r²SCAN+rVV10": {"highest_filled": -5.06, "lowest_empty": -3.38}, "HSE06-D3(BJ)": {"highest_filled": -5.27, "lowest_empty": -3.2}}, "dipole_e_Å": 0.02}]}, {"sort": "scission of its Ge–GeH₃ bond", "equation": "Ge₂H₆ → GeH₃* + GeH₃*, opening one of the face's Si–Ge bonds", "reacting_bonds": {"where_the_path's_search_began": "with the molecule's Ge brought to a Ge atom bonded to one Ge and three Si, and its Ge to a SiH bonded to three Ge, across the bond between those", "bonds_to_form": ["Ge81–Ge45", "Ge85–Si53"], "bonds_to_break": ["Ge81–Ge85", "Ge45–Si53"]}, "outcome": "One saddle was found on the path.", "doubts": ["Some of these results are doubtful; see the notes after them."], "values": [{"quantity": "barrier, from the bound molecule to the highest saddle", "eV": {"r²SCAN+rVV10": 2.44, "HSE06-D3(BJ)": 2.53, "optB88-vdW": 2.29, "rev-vdW-DF2": 2.23}, "agreement": "The slab's 4 methods with dispersion span 0.30 eV, or 12% of r²SCAN+rVV10's value."}, {"quantity": "energy of the highest saddle, from the reactants apart", "eV": {"r²SCAN+rVV10": 2.08, "HSE06-D3(BJ)": 1.97, "optB88-vdW": 1.83, "rev-vdW-DF2": 1.89}, "agreement": "The slab's 4 methods with dispersion agree on the sign, and span 0.25 eV, or 12% of r²SCAN+rVV10's value."}, {"quantity": "reaction energy with all the products on the surface, from the reactants apart", "eV": {"r²SCAN+rVV10": 1.19, "HSE06-D3(BJ)": 0.95, "optB88-vdW": 1.07, "rev-vdW-DF2": 1.14}, "agreement": "The slab's 4 methods with dispersion agree on the sign, and span 0.24 eV, or 20% of r²SCAN+rVV10's value."}], "notes": ["Where two minima follow each other on the path, the saddle between them wasn't located. They can differ in conformation or in bonding."], "states": [{"state": "the saddle", "is": "a saddle", "energy_eV": 2.08, "lengths_Å": {"Ge81–Ge45": 3.31, "Ge85–Si53": 2.67, "Ge81–Ge85": 3.04, "Ge45–Si53": 2.73}, "angles_deg": {"Ge85–Ge81–Ge45": 79, "Si53–Ge45–Ge81": 47, "Ge81–Ge85–Si53": 51, "Ge45–Si53–Ge85": 97}, "imaginary_wavenumber_per_cm": 54, "bonded_neighbours_Å": {"Ge45": "Si37 2.41, Si40 2.48, Si53 2.73, Ge52 2.46", "Si53": "H77 1.53, Ge46 2.46, Ge81 2.46, Ge50 2.50, Ge85 2.67, Ge45 2.73", "Ge81": "H82 1.52, H83 1.53, H84 1.53, Si53 2.46, Ge85 3.04", "Ge85": "H88 1.53, H87 1.53, H86 1.53, Si53 2.67, Ge81 3.04"}, "loewdin_charges_e": {"Ge45": -0.13, "Si53": 0.12, "Ge81": 0.37, "Ge85": 0.3, "mean of all atoms": 0.03}, "gap_eV": {"r²SCAN+rVV10": 0.38, "HSE06-D3(BJ)": 0.69}, "dipole_e_Å": 0.1}, {"state": "the path's end", "is": "a minimum", "energy_eV": 1.19, "lengths_Å": {"Ge81–Ge45": 2.43, "Ge85–Si53": 2.39, "Ge81–Ge85": 3.56, "Ge45–Si53": 3.87}, "bonded_neighbours_Å": {"Ge45": "Si40 2.42, Si37 2.43, Ge81 2.43, Ge52 2.45", "Si53": "H77 1.50, Ge50 2.39, Ge85 2.39, Ge46 2.49", "Ge81": "H83 1.52, H84 1.53, H82 1.54, Ge45 2.43", "Ge85": "H86 1.53, H87 1.53, H88 1.53, Si53 2.39"}, "loewdin_charges_e": {"Ge45": -0.08, "Si53": 0.16, "Ge81": 0.26, "Ge85": 0.27, "mean of all atoms": 0.03}, "gap_eV": {"r²SCAN+rVV10": 1.65, "HSE06-D3(BJ)": 2.07}, "dipole_e_Å": -0.02}], "notes_on_the_results": {"doubts": ["Another proposed path, which might be lower, came to nothing in DFT. It reacted in another way first."]}}], "other_sorts_that_were_searched": [{"sort": "a swap of its GeH₃ for the hydrogen of the face's Ge–H", "equation": "Ge–H* + Ge₂H₆ → Ge–GeH₃* + GeH₄", "outcome": "The potential ranked it behind those above, so DFT didn't follow it."}, {"sort": "exchange of its GeH₃ with the face's Si–H", "equation": "Si–H* + Ge₂H₆ → Si–GeH₃* + GeH₄", "outcome": "The potential ranked it behind those above, so DFT didn't follow it."}, {"sort": "a swap of its GeH₃ for the hydrogen of the face's Si–H", "equation": "Si–H* + Ge₂H₆ → Si–GeH₃* + GeH₄", "outcome": "The potential ranked it behind those above, so DFT didn't follow it."}], "rates": {"about": "Rates are by transition-state theory, from each named method's energies on r²SCAN+rVV10's structures, with a value for each temperature. The spread is the range of the methods' logarithms. rev-vdW-DF2 and optB88-vdW are close kin, so their agreement shows little. Gases are ideal, with their translation, rigid rotation, symmetry number and spin. Calculated vibrations are r²SCAN+rVV10's harmonic ones, of the whole molecule and of the surface's light atoms that it engages. A small imaginary one counts as real, and any under 50 cm⁻¹ is raised to that. Estimated vibrations come from a rule of ours, which turns a gas's rigid motions into soft vibrations and is fitted to calculated ones, so their prefactors are only typical ones. On 919 calculated states, most of them outside that fit, it misses the free energy's thermal part by 12% on average (about 13-fold in a rate at 280 °C), and by far more with bulky ligands, so it's shifted to match a like calculated state where there is one. Every site is taken to cover 0.2 nm², to match the calculated one, to ignore its neighbours and to trap each molecule that strikes it while it's empty. Desorption follows from that by detailed balance. “At once” marks a constant over kT/h, about 10¹³ s⁻¹, where this theory fails and no spread is given. A reaction's rate is how fast an unreacted site is converted for good, if that were its only reaction. A product can fall back until its by-product leaves, or until a further step uses it up, which is assumed to take a second. Only the time that a site spends unreacted is counted, so a rate can exceed that step's. The rate includes the wait for a molecule, so it can't exceed the collisions, and methods that all reach that limit may still differ on the barrier. Tunnelling, other conformers and a weakly bound molecule's free gliding are left out, so the spread isn't the whole error. These are single steps on an ideal face, and not rates of growth.", "celsius": [150, 250, 350, 450], "gas_pressure_Pa": 10, "log10_collisions_with_a_site_per_second": [4.3, 4.3, 4.2, 4.2], "the_whole_molecule": {"vibrations": "calculated", "entropy_of_adsorption_J_per_mol_K_at_250_C_and_1_bar": -148, "desorption": {"log10_rate_constant_per_second": {"r²SCAN+rVV10": [12.7, "at once", "at once", "at once"], "rev-vdW-DF2": ["at once", "at once", "at once", "at once"], "optB88-vdW": [11.5, 12.4, 12.9, "at once"], "HSE06-D3(BJ)": [10.4, 11.4, 12.1, 12.6], "ωB97M-V": [11.0, 11.9, 12.5, 13.0]}}, "log10_share_of_sites_taken_if_it_did_not_react": {"r²SCAN+rVV10": [-8.4, -9.0, -9.4, -9.7], "rev-vdW-DF2": [-8.7, -9.3, -9.6, -9.9], "optB88-vdW": [-7.2, -8.1, -8.7, -9.1], "HSE06-D3(BJ)": [-6.0, -7.1, -7.9, -8.4], "ωB97M-V": [-6.7, -7.7, -8.3, -8.8], "spread": [2.7, 2.2, 1.7, 1.5]}}, "reactions": [{"equation": "Ge–H* + Ge₂H₆ → Ge–GeH₂(GeH₃)* + H₂", "vibrations": "calculated", "over_its_transition_state_from_the_bound_molecule": {"log10_prefactor_per_second_at_250_C": 12.4, "arrhenius_activation_energy_eV_at_250_C": {"r²SCAN+rVV10": 1.95, "rev-vdW-DF2": 1.69, "optB88-vdW": 1.73, "HSE06-D3(BJ)": 1.92, "ωB97M-V": 2.28}, "log10_rate_constant_per_second": {"r²SCAN+rVV10": [-10.8, -6.4, -3.4, -1.2], "rev-vdW-DF2": [-7.8, -3.9, -1.3, 0.6], "optB88-vdW": [-8.2, -4.3, -1.6, 0.3], "HSE06-D3(BJ)": [-10.4, -6.1, -3.1, -1.0], "ωB97M-V": [-14.8, -9.6, -6.1, -3.5], "spread": [7.0, 5.7, 4.8, 4.1]}}, "log10_reverse_rate_constant_per_second": {"r²SCAN+rVV10": [-16.6, -11.6, -8.3, -5.8], "rev-vdW-DF2": [-14.4, -9.8, -6.8, -4.6], "optB88-vdW": [-14.8, -10.2, -7.0, -4.8], "HSE06-D3(BJ)": [-16.1, -11.2, -7.9, -5.6], "ωB97M-V": [-19.2, -13.7, -10.0, -7.3], "spread": [4.8, 3.9, 3.2, 2.7]}, "desorption_of_its_by_product": {"log10_prefactor_per_second_at_250_C": 12.1, "log10_rate_constant_per_second": {"r²SCAN+rVV10": [12.6, 12.6, 12.5, 12.4], "rev-vdW-DF2": [12.7, 12.6, 12.5, 12.4], "optB88-vdW": [12.4, 12.4, 12.3, 12.3], "HSE06-D3(BJ)": [12.3, 12.3, 12.3, 12.2], "ωB97M-V": [12.2, 12.2, 12.2, 12.1], "spread": [0.5, 0.4, 0.3, 0.3]}}, "log10_chance_that_a_colliding_molecule_reacts_before_it_leaves": {"r²SCAN+rVV10": [-23.5, -19.7, -17.0, -15.1], "rev-vdW-DF2": [-20.8, -17.5, -15.2, -13.5], "optB88-vdW": [-19.8, -16.7, -14.5, -12.9], "HSE06-D3(BJ)": [-20.8, -17.5, -15.2, -13.5], "ωB97M-V": [-25.8, -21.5, -18.6, -16.5], "spread": [6.0, 4.8, 4.1, 3.6]}, "log10_rate_per_site_per_second_if_it_were_the_only_reaction": {"r²SCAN+rVV10": [-19.2, -15.4, -12.8, -10.9], "rev-vdW-DF2": [-16.4, -13.2, -11.0, -9.3], "optB88-vdW": [-15.5, -12.4, -10.3, -8.7], "HSE06-D3(BJ)": [-16.5, -13.2, -11.0, -9.3], "ωB97M-V": [-21.5, -17.3, -14.4, -12.3], "spread": [6.0, 4.9, 4.1, 3.6]}}, {"equation": "Ge₂H₆ → GeH₂(GeH₃)* + H*, opening one of the face's Si–Ge bonds", "vibrations": "calculated and estimated", "over_its_transition_state_from_the_bound_molecule": {"log10_prefactor_per_second_at_250_C": 12.8, "arrhenius_activation_energy_eV_at_250_C": {"r²SCAN+rVV10": 2.0, "rev-vdW-DF2": 1.79, "optB88-vdW": 1.8, "HSE06-D3(BJ)": 2.05, "ωB97M-V": 2.17}, "log10_rate_constant_per_second": {"r²SCAN+rVV10": [-11.0, -6.4, -3.4, -1.1], "rev-vdW-DF2": [-8.6, -4.5, -1.7, 0.3], "optB88-vdW": [-8.6, -4.5, -1.7, 0.3], "HSE06-D3(BJ)": [-11.6, -6.9, -3.8, -1.5], "ωB97M-V": [-13.0, -8.1, -4.7, -2.3], "spread": [4.4, 3.6, 3.0, 2.6]}}, "log10_reverse_rate_constant_per_second": {"r²SCAN+rVV10": [-13.1, -8.1, -4.6, -2.1], "rev-vdW-DF2": [-10.8, -6.2, -3.0, -0.8], "optB88-vdW": [-11.2, -6.5, -3.3, -1.0], "HSE06-D3(BJ)": [-13.5, -8.4, -4.9, -2.4], "ωB97M-V": [-14.8, -9.4, -5.8, -3.1], "spread": [4.0, 3.2, 2.8, 2.3]}, "log10_chance_that_a_colliding_molecule_reacts_before_it_leaves": {"r²SCAN+rVV10": [-23.7, -19.7, -17.0, -15.0], "rev-vdW-DF2": [-21.5, -18.0, -15.6, -13.9], "optB88-vdW": [-20.2, -16.9, -14.6, -13.0], "HSE06-D3(BJ)": [-21.9, -18.3, -15.9, -14.0], "ωB97M-V": [-24.0, -20.0, -17.3, -15.3], "spread": [3.8, 3.1, 2.7, 2.3]}, "log10_rate_per_site_per_second_if_it_were_the_only_reaction": {"r²SCAN+rVV10": [-19.3, -15.5, -12.8, -10.8], "rev-vdW-DF2": [-17.2, -13.7, -11.4, -9.7], "optB88-vdW": [-15.8, -12.6, -10.4, -8.8], "HSE06-D3(BJ)": [-17.6, -14.1, -11.6, -9.8], "ωB97M-V": [-19.7, -15.8, -13.0, -11.1], "spread": [3.9, 3.2, 2.6, 2.3]}}, {"equation": "Si–H* + Ge₂H₆ → Si–GeH₂(GeH₃)* + H₂", "vibrations": "calculated and estimated", "over_its_transition_state_from_the_bound_molecule": {"log10_prefactor_per_second_at_250_C": 12.6, "log10_rate_constant_per_second": {"r²SCAN+rVV10": [-13.3, -8.3, -5.0, -2.5], "rev-vdW-DF2": [-10.1, -5.7, -2.8, -0.7], "optB88-vdW": [-10.6, -6.2, -3.1, -1.0], "HSE06-D3(BJ)": [-12.6, -7.8, -4.5, -2.1], "ωB97M-V": [-17.6, -11.8, -7.9, -5.1], "spread": [7.5, 6.1, 5.1, 4.4]}}, "log10_rate_per_site_per_second_if_it_were_the_only_reaction": {"r²SCAN+rVV10": [-21.6, -17.3, -14.4, -12.3], "rev-vdW-DF2": [-18.7, -15.0, -12.4, -10.6], "optB88-vdW": [-17.8, -14.2, -11.8, -10.0], "HSE06-D3(BJ)": [-18.6, -14.9, -12.4, -10.5], "ωB97M-V": [-24.3, -19.5, -16.2, -13.8], "spread": [6.5, 5.3, 4.4, 3.8]}}, {"equation": "Ge–H* + Ge₂H₆ → Ge–GeH₃* + GeH₄", "vibrations": "calculated and estimated", "over_its_transition_state_from_the_bound_molecule": {"log10_prefactor_per_second_at_250_C": 12.4, "log10_rate_constant_per_second": {"r²SCAN+rVV10": [-13.9, -8.8, -5.4, -3.0], "rev-vdW-DF2": [-10.6, -6.2, -3.2, -1.0], "optB88-vdW": [-10.9, -6.4, -3.4, -1.2], "HSE06-D3(BJ)": [-14.6, -9.5, -6.0, -3.4], "ωB97M-V": [-19.5, -13.4, -9.2, -6.2], "spread": [8.9, 7.2, 6.0, 5.2]}}, "log10_rate_per_site_per_second_if_it_were_the_only_reaction": {"r²SCAN+rVV10": [-22.2, -17.9, -14.9, -12.7], "rev-vdW-DF2": [-19.2, -15.4, -12.8, -10.9], "optB88-vdW": [-18.1, -14.5, -12.1, -10.3], "HSE06-D3(BJ)": [-20.7, -16.6, -13.8, -11.8], "ωB97M-V": [-26.2, -21.0, -17.6, -15.0], "spread": [8.1, 6.5, 5.5, 4.7]}}, {"equation": "Ge₂H₆ → GeH₃* + GeH₃*, opening one of the face's Si–Ge bonds", "note": "By r²SCAN+rVV10 at 150 °C its product mostly falls back, so its rate rests on the assumed further step, and would be higher if that is quicker.", "vibrations": "calculated and estimated", "over_its_transition_state_from_the_bound_molecule": {"log10_prefactor_per_second_at_250_C": 12.4, "log10_rate_constant_per_second": {"r²SCAN+rVV10": [-16.4, -10.9, -7.2, -4.5], "rev-vdW-DF2": [-13.9, -8.9, -5.4, -3.0], "optB88-vdW": [-14.6, -9.4, -5.9, -3.4], "HSE06-D3(BJ)": [-17.4, -11.7, -7.9, -5.1], "spread": [3.5, 2.8, 2.5, 2.1]}}, "log10_rate_per_site_per_second_if_it_were_the_only_reaction": {"r²SCAN+rVV10": [-27.0, -24.3, -22.4, -21.1], "rev-vdW-DF2": [-26.4, -23.8, -22.0, -20.7], "optB88-vdW": [-25.6, -23.1, -21.4, -20.2], "HSE06-D3(BJ)": [-24.2, -21.9, -20.4, -19.3], "spread": [2.8, 2.4, 2.0, 1.8]}}]}, "run_times": ["placing of the adsorbate's starts, by geometry alone: 2 s on 4 vCPUs (AMD EPYC).", "relaxations with a learned potential, and not DFT, 2 runs (88 atoms): 1 to 16 s each on one shared H100.", "anneals by molecular dynamics, and relaxations with a learned potential, and not DFT, 6 runs (83 to 88 atoms): 27 to 60 s each on one shared H100.", "search for poses with the learned potential PET-MAD-S 1.6.0 and D3 (88 atoms): 699 s on 16 vCPUs (Intel Xeon).", "r²SCAN+rVV10 relaxation, with the learned potential PET-MAD choosing the steps, 17 runs (80 to 88 atoms): 38 to 312 s each on 16 vCPUs (AMD EPYC, Intel Xeon).", "r²SCAN+rVV10 single point, with a search for lower electronic states, 30 runs (80 to 88 atoms): 73 to 442 s each on 16 vCPUs (AMD EPYC, Intel Xeon).", "r²SCAN+rVV10 relaxation of a molecule in the DFT code, with the learned potential PET-MAD choosing the steps, 4 runs (2 to 8 atoms): 21 to 48 s each on 8 vCPUs (AMD EPYC, Intel Xeon).", "r²SCAN+rVV10 single point of a molecule in the DFT code, with a search for lower electronic states, 4 runs (2 to 8 atoms): 49 to 78 s each on 8 vCPUs (Intel Xeon).", "search for the step's paths with the learned potential PET-MAD and D3(BJ), 8 runs (88 atoms): 1,778 to 4,999 s each on 16 vCPUs (AMD EPYC, Intel Xeon).", "first guesses at the step's saddles with the learned potential PET-MAD and D3(BJ), 8 runs (88 atoms): 168 to 389 s each on 16 vCPUs (AMD EPYC, Intel Xeon).", "searches for saddles and their ends with a learned potential, and not DFT, 24 runs (88 atoms): 9 to 353 s each on one shared H100.", "turning groups about their bonds, with no energies, 8 runs: 2 to 3 s each on 4 vCPUs (AMD EPYC).", "checks of the proposed structures with the learned potential PET-MAD and D3(BJ), 8 runs (88 atoms): 43 to 102 s each on 8 vCPUs (AMD EPYC).", "r²SCAN+rVV10 search for saddles and their ends in the DFT code, with the learned potential PET-MAD choosing the steps, 5 runs (88 atoms): 623 to 3,250 s each on 32 vCPUs (AMD EPYC, Intel Xeon).", "rev-vdW-DF2 single point of a molecule in the DFT code, with a search for lower electronic states, 4 runs (2 to 8 atoms): 25 to 32 s each on 8 vCPUs (Intel Xeon).", "optB88-vdW single point of a molecule in the DFT code, with a search for lower electronic states, 4 runs (2 to 8 atoms): 22 to 28 s each on 8 vCPUs (Intel Xeon).", "HSE06-D3(BJ) single point of a molecule in the DFT code, with a search for lower electronic states, 4 runs (2 to 8 atoms): 24 to 41 s each on 8 vCPUs (Intel Xeon).", "ωB97M-V single point of a molecule in the DFT code, with a search for lower electronic states, 4 runs (2 to 8 atoms): 68 to 155 s each on 8 vCPUs (Intel Xeon).", "rev-vdW-DF2 single point, with a search for lower electronic states, 2 runs (80 to 88 atoms): 50 to 94 s each on 16 vCPUs (AMD EPYC, Intel Xeon).", "optB88-vdW single point, with a search for lower electronic states, 2 runs (80 to 88 atoms): 70 to 229 s each on 16 vCPUs (AMD EPYC, Intel Xeon).", "HSE06-D3(BJ) single point, with a search for lower electronic states, 2 runs (80 to 88 atoms): 330 to 451 s each on 16 vCPUs (AMD EPYC).", "ωB97M-V single point, with a search for lower electronic states, 2 runs (80 to 88 atoms): 2,524 to 2,949 s each on 16 vCPUs (Intel Xeon).", "rev-vdW-DF2 single points on 3 structures in the DFT code, with a search for lower electronic states, 2 runs (88 atoms): 311 to 976 s each on 16 vCPUs (AMD EPYC, Intel Xeon).", "optB88-vdW single points on 3 structures in the DFT code, with a search for lower electronic states, 2 runs (88 atoms): 206 to 320 s each on 16 vCPUs (AMD EPYC).", "HSE06-D3(BJ) single points on 3 structures in the DFT code, with a search for lower electronic states, 2 runs (88 atoms): 1,460 to 2,125 s each on 16 vCPUs (AMD EPYC).", "ωB97M-V single points on 3 structures in the DFT code, with a search for lower electronic states (88 atoms): 5,874 s on 16 vCPUs (AMD EPYC).", "rev-vdW-DF2 single points on 4 structures in the DFT code, with a search for lower electronic states, 3 runs (88 atoms): 241 to 358 s each on 16 vCPUs (AMD EPYC, Intel Xeon).", "optB88-vdW single points on 4 structures in the DFT code, with a search for lower electronic states, 3 runs (88 atoms): 237 to 1,240 s each on 16 vCPUs (AMD EPYC, Intel Xeon).", "HSE06-D3(BJ) single points on 4 structures in the DFT code, with a search for lower electronic states, 3 runs (88 atoms): 1,497 to 4,653 s each on 16 vCPUs (AMD EPYC, Intel Xeon).", "ωB97M-V single points on 4 structures in the DFT code, with a search for lower electronic states, 3 runs (88 atoms): 6,850 to 7,194 s each on 16 vCPUs (AMD EPYC).", "r²SCAN+rVV10 force constants by finite differences in the DFT code, 10 runs (80 to 88 atoms): 176 to 2,285 s each on 16 vCPUs (AMD EPYC, Intel Xeon).", "r²SCAN+rVV10 force constants by finite differences in the DFT code, 2 runs (2 to 8 atoms): 29 to 173 s each on 8 vCPUs (AMD EPYC)."]}